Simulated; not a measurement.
{"material": "amorphous SiO₂/largely crystalline HfO₂ with an oxide layer of 75% Ca and 25% La", "family": "dipole layers between amorphous silica and largely crystalline hafnia", "design": {"dopant": "La", "codopant": "Ca", "share": 75}, "added_cations_1e14_per_cm2": {"Ca": 5.44, "La": 1.81}, "method": "Learned potentials made this structure. NEP89 quenched the two films, and PET-MAD relaxed them, and then, with every mass set to 25 u, melted the middle of the stack at 5000 K, held it at 3200 K for 4.5 ps, cooled it to 1400 K in 9 ps and then to 100 K, and relaxed it. r²SCAN at 500 eV (PAW, Γ point, dipole correction) then relaxed it for up to 12 steps, towards 0.12 eV/Å. Atoms tagged 0 stayed where the potentials put them, and those tagged 2 moved as one body. The undoped stacks' and crystalline oxides' values were calculated beforehand in the DFT code, with the same PAW files. A threshold shift is the vacuum step of a blank, which is the same stack with a layer of HfO₂, less this stack's.", "check_against_measurements": "This method missed its check: for six elements, differences between mean shifts were 0.32 V off, where 0.25 was allowed and predicting no change gives 0.44. That supports a large change's direction, and not its size. The other quantities are unchecked. No measured shift was compared for Ca.", "limits": "There is no silicon channel, gate metal or fixed charge, and the layer was put at the interface by hand. The potentials have no explicit long-range electrostatics. PET-MAD's energies favour large dipoles more than r²SCAN's do, so it probably exaggerates differences between layers. The slab's free faces can set its gap. The melt's height is fixed by an assumed volume for each oxide, which the added thickness mostly repeats.", "note": "This is one small glass. Its step scatters from glass to glass by 0.6 to 1.2 V, depending on the layer, so only the mean of many is a prediction. A state's shares are as the DFT code divides it among the atoms, and another division would give other shares.", "zero_of_the_shifts": "The blank only adds HfO₂ to HfO₂, which should shift nothing, yet its vacuum step lies 0.26 ± 0.05 V from that of the stack with no layer, for an unknown cause. So the zero of these shifts is unsure by about that much, and those from the blank were mostly more negative than the measured ones.", "threshold_shift_of_all_cells_V": {"mean": -0.811, "standard_error": 0.077, "cells": 128, "mean_from_the_stack_with_no_layer": -0.547}, "r2SCAN": {"vacuum_step_hafnia_less_silica_eV": -0.077, "slab_gap_eV": 4.061, "highest_filled_state_shares": {"Si": 0.0, "O": 0.95, "Hf": 0.05, "Ca": 0.0, "La": 0.0}, "lowest_empty_state_shares": {"Si": 0.09, "O": 0.6, "Hf": 0.15, "Ca": 0.08, "La": 0.08}, "threshold_shift_V": -1.528, "largest_force_left_eV_per_angstrom": 0.997, "dopants": {"Ca": {"effective_coordination_number": 4.83, "oxygen_bond_angstrom": 2.336, "share_of_its_oxygens_on_Si": 0.44, "share_of_its_oxygens_on_Hf": 0.63}, "La": {"effective_coordination_number": 5.17, "oxygen_bond_angstrom": 2.418, "share_of_its_oxygens_on_Si": 0.7, "share_of_its_oxygens_on_Hf": 0.3}}, "Si_O_Si_bridges": 40, "oxygens_on_one_Si": 16, "O_O_bonds": 0}, "structure_from_the_learned_potentials": {"cell_angstrom": [10.5, 10.5, 29.0], "elements": "Si Si O O Si O O Si O Si Si Si O O O O Si Si O O O O Si O O O O O Si O Si O O O O O Si O Si O Si O O O O O O O O O Si O Si Si Si Si O Si O O O O O Si Si O O O O O O Si O Hf O Hf O O O O O O O O O Hf O Hf Hf O O O O O O Hf Hf O Hf Hf O O O O O O Hf Hf O Hf Hf Hf O O Hf O Hf O O Hf O Hf O O Hf Hf O Hf O O O O O O Hf O O O O Hf O Hf O O Ca O La La O O Ca O Ca Ca Ca O Ca O O O O", "tags": "01100001000110100010110101011010010101101011100000010111000111101101010122212111112121121221121211112112222111212221222222221211222111221122111111111111111111111", "positions_angstrom": [[4.136, 7.156, 6.426], [7.937, 0.559, 11.783], [10.086, 2.736, 10.203], [8.192, 3.64, 8.744], [0.783, 10.255, 6.078], [3.46, 0.611, 9.11], [5.888, 6.121, 8.644], [3.787, 6.619, 11.76], [10.328, 5.417, 8.023], [1.398, 2.364, 6.571], [1.23, 7.497, 5.997], [9.985, 8.414, 16.547], [8.918, 9.532, 16.075], [1.045, 3.868, 6.147], [3.118, 2.786, 10.485], [9.166, 0.664, 8.943], [3.33, 0.616, 7.502], [4.938, 7.411, 9.041], [4.561, 4.116, 14.035], [4.761, 0.127, 6.963], [10.084, 0.251, 20.033], [10.37, 8.165, 11.72], [5.347, 4.935, 7.622], [2.952, 0.636, 11.913], [4.253, 4.158, 8.531], [10.453, 9.014, 18.053], [7.31, 9.97, 7.179], [1.142, 6.478, 10.096], [8.88, 8.084, 10.888], [4.71, 5.647, 6.307], [8.522, 3.141, 10.304], [0.608, 2.029, 7.952], [0.932, 1.259, 5.442], [1.149, 0.74, 10.158], [3.703, 7.352, 7.984], [4.907, 6.742, 12.891], [5.804, 9.42, 7.247], [5.632, 3.844, 10.92], [10.066, 4.154, 12.758], [8.168, 1.87, 6.797], [0.006, 1.5, 9.305], [9.794, 10.191, 6.674], [8.157, 9.599, 10.976], [6.534, 0.287, 12.677], [0.198, 5.644, 12.456], [0.265, 6.257, 5.553], [1.03, 7.616, 7.626], [5.348, 8.243, 6.179], [2.071, 10.156, 7.096], [5.714, 8.797, 8.751], [7.937, 3.423, 7.17], [8.709, 4.093, 11.662], [8.584, 0.428, 7.421], [2.76, 1.195, 10.441], [4.221, 3.984, 10.192], [0.883, 6.836, 11.661], [6.418, 3.913, 6.994], [10.377, 4.962, 6.46], [2.784, 7.264, 5.569], [4.464, 7.593, 10.576], [2.344, 7.251, 12.242], [7.659, 1.824, 10.784], [4.66, 1.23, 14.535], [0.256, 6.779, 8.791], [1.686, 9.777, 15.382], [9.436, 7.616, 9.398], [2.973, 2.084, 6.873], [7.796, 7.162, 11.591], [0.846, 8.879, 5.226], [0.719, 3.06, 12.741], [8.918, 4.305, 6.216], [6.223, 1.148, 14.128], [3.563, 0.216, 23.709], [10.182, 7.214, 22.246], [6.049, 1.964, 21.946], [7.273, 6.567, 17.216], [6.046, 5.464, 21.953], [3.686, 4.535, 17.433], [6.991, 2.538, 14.023], [5.087, 0.165, 20.092], [3.469, 5.228, 11.003], [7.277, 5.122, 15.762], [0.797, 8.962, 21.953], [9.341, 6.946, 16.516], [0.795, 5.465, 21.959], [0.003, 5.345, 19.176], [8.057, 0.171, 18.523], [2.27, 1.965, 23.338], [1.234, 0.264, 18.71], [8.811, 3.713, 23.714], [8.772, 1.97, 21.75], [5.406, 1.833, 17.299], [7.115, 2.644, 19.311], [3.525, 1.971, 21.754], [2.349, 9.603, 19.688], [10.182, 3.714, 22.243], [8.958, 1.999, 18.99], [3.367, 7.363, 18.237], [6.974, 9.737, 17.02], [5.172, 1.998, 19.307], [6.047, 8.963, 21.95], [0.486, 4.646, 17.192], [9.782, 3.744, 20.062], [3.523, 8.962, 21.757], [3.56, 3.714, 23.712], [8.769, 5.463, 21.757], [2.268, 5.463, 23.342], [4.114, 8.897, 19.466], [5.851, 5.68, 18.222], [3.852, 0.806, 16.486], [2.268, 8.962, 23.341], [9.047, 8.972, 19.59], [8.811, 0.217, 23.704], [8.81, 7.214, 23.716], [7.518, 8.962, 23.338], [8.845, 2.618, 16.916], [10.186, 0.214, 22.237], [6.37, 3.713, 23.764], [3.52, 5.463, 21.756], [7.519, 1.965, 23.334], [3.56, 7.213, 23.711], [4.935, 0.215, 22.239], [6.372, 0.216, 23.764], [1.12, 3.712, 23.77], [3.914, 5.616, 19.184], [7.517, 5.463, 23.341], [1.956, 4.786, 19.306], [9.17, 4.445, 16.257], [1.122, 0.215, 23.764], [1.12, 7.216, 23.773], [6.369, 7.214, 23.766], [3.259, 9.531, 15.126], [3.101, 1.635, 18.457], [0.496, 2.109, 18.351], [4.932, 3.714, 22.238], [8.772, 8.96, 21.756], [4.856, 3.846, 20.074], [4.908, 7.191, 20.198], [0.798, 1.966, 21.95], [4.932, 7.212, 22.24], [2.701, 2.448, 15.915], [2.076, 3.369, 17.654], [7.568, 8.202, 18.496], [10.008, 7.173, 20.025], [7.196, 4.789, 19.972], [9.421, 4.188, 14.254], [6.476, 4.66, 13.008], [2.918, 2.675, 13.518], [6.908, 0.292, 15.314], [8.621, 5.23, 18.216], [6.107, 8.51, 12.118], [4.855, 9.69, 17.543], [4.119, 7.752, 16.205], [0.722, 10.388, 12.306], [5.419, 3.821, 16.172], [0.846, 8.403, 15.62], [9.198, 1.15, 14.995], [9.185, 0.734, 12.738], [0.919, 0.299, 14.428], [6.366, 7.985, 16.123], [1.866, 0.003, 16.84]]}, "structure_after_r2SCAN": {"cell_angstrom": [10.5, 10.5, 29.0], "elements": "Si Si O O Si O O Si O Si Si Si O O O O Si Si O O O O Si O O O O O Si O Si O O O O O Si O Si O Si O O O O O O O O O Si O Si Si Si Si O Si O O O O O Si Si O O O O O O Si O Hf O Hf O O O O O O O O O Hf O Hf Hf O O O O O O Hf Hf O Hf Hf O O O O O O Hf Hf O Hf Hf Hf O O Hf O Hf O O Hf O Hf O O Hf Hf O Hf O O O O O O Hf O O O O Hf O Hf O O Ca O La La O O Ca O Ca Ca Ca O Ca O O O O", "tags": "01100001000110100010110101011010010101101011100000010111000111101101010122212111112121121221121211112112222111212221222222221211222111221122111111111111111111111", "positions_angstrom": [[4.136, 7.156, 6.426], [7.84, 0.438, 11.586], [10.077, 2.694, 10.193], [8.192, 3.64, 8.744], [0.783, 10.255, 6.078], [3.46, 0.611, 9.11], [5.888, 6.121, 8.644], [3.847, 6.604, 11.792], [10.328, 5.417, 8.023], [1.398, 2.364, 6.571], [1.23, 7.497, 5.997], [9.764, 7.994, 16.159], [8.663, 9.085, 15.69], [1.045, 3.868, 6.147], [3.042, 2.783, 10.426], [9.166, 0.664, 8.943], [3.33, 0.616, 7.502], [4.938, 7.411, 9.041], [4.534, 3.991, 14.089], [4.761, 0.127, 6.963], [9.896, -0.24, 19.692], [10.42, 8.137, 11.692], [5.347, 4.935, 7.622], [2.873, 0.656, 11.893], [4.253, 4.158, 8.531], [10.208, 8.57, 17.672], [7.31, 9.97, 7.179], [1.23, 6.54, 10.045], [8.886, 8.031, 10.92], [4.71, 5.647, 6.307], [8.502, 3.061, 10.243], [0.608, 2.029, 7.952], [0.932, 1.259, 5.442], [1.155, 0.693, 10.074], [3.703, 7.352, 7.984], [4.909, 6.695, 12.983], [5.804, 9.42, 7.247], [5.578, 3.66, 10.918], [10.017, 4.084, 12.596], [8.168, 1.87, 6.797], [0.008, 1.478, 9.285], [9.794, 10.191, 6.674], [8.264, 9.554, 10.788], [6.405, 0.162, 12.379], [0.149, 5.557, 12.268], [0.265, 6.257, 5.553], [1.03, 7.616, 7.626], [5.348, 8.243, 6.179], [2.071, 10.156, 7.096], [5.714, 8.797, 8.751], [7.937, 3.423, 7.17], [8.626, 4.036, 11.56], [8.584, 0.428, 7.421], [2.73, 1.182, 10.412], [4.193, 3.942, 10.184], [0.917, 6.805, 11.622], [6.418, 3.913, 6.994], [10.377, 4.962, 6.46], [2.784, 7.264, 5.569], [4.424, 7.517, 10.551], [2.357, 7.106, 12.311], [7.593, 1.756, 10.638], [4.527, 0.997, 14.339], [0.256, 6.779, 8.791], [1.485, 9.325, 15.07], [9.403, 7.494, 9.432], [2.973, 2.084, 6.873], [7.874, 7.195, 11.814], [0.846, 8.879, 5.226], [0.69, 3.007, 12.632], [8.918, 4.305, 6.216], [6.071, 0.883, 13.886], [3.397, -0.271, 23.332], [10.017, 6.727, 21.868], [5.883, 1.478, 21.568], [7.075, 6.214, 16.878], [5.88, 4.977, 21.575], [3.645, 3.807, 17.246], [6.854, 2.264, 14.071], [4.938, -0.357, 19.698], [3.543, 5.162, 11.088], [7.127, 4.763, 15.464], [0.632, 8.475, 21.576], [9.113, 6.53, 16.137], [0.629, 4.978, 21.581], [-0.14, 4.925, 18.882], [7.902, -0.246, 18.162], [2.104, 1.478, 22.96], [1.043, -0.262, 18.386], [8.645, 3.226, 23.337], [8.606, 1.483, 21.372], [5.393, 1.047, 17.01], [6.933, 2.211, 18.894], [3.359, 1.484, 21.376], [2.176, 9.032, 19.267], [10.016, 3.227, 21.865], [8.8, 1.561, 18.688], [3.234, 6.795, 17.819], [6.68, 9.427, 16.752], [4.993, 1.496, 18.991], [5.882, 8.476, 21.573], [0.362, 4.242, 16.898], [9.622, 3.291, 19.687], [3.357, 8.475, 21.379], [3.395, 3.227, 23.334], [8.603, 4.976, 21.38], [2.103, 4.976, 22.965], [3.95, 8.369, 19.041], [5.695, 5.221, 17.837], [3.644, 0.346, 16.15], [2.102, 8.476, 22.963], [8.826, 8.526, 19.225], [8.645, -0.27, 23.327], [8.644, 6.727, 23.338], [7.352, 8.476, 22.961], [8.687, 2.278, 16.656], [10.02, -0.272, 21.86], [6.204, 3.226, 23.386], [3.354, 4.976, 21.378], [7.354, 1.478, 22.957], [3.394, 6.726, 23.333], [4.77, -0.272, 21.862], [6.206, -0.271, 23.386], [0.954, 3.226, 23.392], [3.762, 5.103, 18.859], [7.352, 4.976, 22.963], [1.805, 4.346, 18.971], [9.037, 4.116, 16.01], [0.957, -0.272, 23.386], [0.954, 6.729, 23.396], [6.204, 6.728, 23.389], [3.057, 9.162, 14.717], [2.98, 1.14, 18.12], [0.342, 1.61, 18.01], [4.766, 3.227, 21.861], [8.606, 8.473, 21.378], [4.736, 3.368, 19.742], [4.745, 6.698, 19.822], [0.632, 1.479, 21.573], [4.766, 6.725, 21.862], [2.429, 1.975, 15.63], [1.895, 2.878, 17.381], [7.279, 7.833, 18.156], [9.844, 6.752, 19.664], [7.028, 4.337, 19.614], [9.284, 4.105, 14.033], [6.428, 4.495, 13.016], [2.916, 2.621, 13.375], [6.668, -0.256, 14.886], [8.467, 4.899, 17.914], [6.49, 8.251, 13.13], [4.601, 9.117, 17.124], [3.909, 7.253, 15.719], [0.585, 10.426, 12.157], [5.5, 3.302, 16.069], [0.646, 7.942, 15.265], [9.007, 0.766, 14.852], [9.025, 0.695, 12.605], [0.618, -0.092, 14.287], [6.209, 7.597, 15.673], [1.729, -0.542, 16.559]]}, "run_times": ["melt and quench of 2 cells with the learned potential PET-MAD, 64 runs (161 atoms): 1,942 to 5,912 s each on 4 vCPUs (AMD EPYC, Intel Xeon).", "r²SCAN relaxation, 128 runs (161 atoms): 113 to 760 s each on 16 vCPUs (AMD EPYC, Intel Xeon).", "HSE06 single point, 4 runs (161 atoms): 579 to 783 s each on 16 vCPUs (AMD EPYC, Intel Xeon)."]}